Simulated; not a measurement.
{"fragment": "NH2N", "formula": "H2N2", "face": "Ir(111)", "about": "Part of a network of reactions for the thermal atomic layer deposition of Ir on itself. The slab was cut from the crystal at rev-vdW-DF2's lattice (a = 3.859 Å), and is 11.1 Å thick, with its lowest 67% of atoms held. In rev-vdW-DF2's tests of this slab with Cl, CO and an adatom, a finer k-mesh than the energies' moved an energy of adsorption by up to 0.02 eV (1.0%), a wider cell (where the site was the same) by 0.05 eV (2.3%), and more held layers by 0.06 eV (2.9%), where the percentages are of those energies' mean size.", "method": "Plane-wave PAW DFT. rev-vdW-DF2 made the structures and vibrations, from starts that learned potentials proposed, and r²SCAN+rVV10, optB88-vdW and RPBE are single points on those structures. optB88-vdW is close kin to rev-vdW-DF2, so their agreement shows little, and RPBE has no dispersion, so it binds large fragments too weakly. A star marks what is adsorbed. Each fragment is alone in its cell on a clean face, where a film that grows is crowded and rough. Energies are electronic, with no zero-point energy unless they say so. The slab is Ir96, with its lowest 64 atoms held, in a cell of 1.03 nm² by 27.5 Å, with a dipole correction. Its k-mesh is 2×2 shifted for structures and 3×3 shifted for energies, which are extrapolated from a Gaussian smearing of 0.2 eV. Each energy had a search for lower electronic states. rev-vdW-DF2's also tested for a magnet, and the other methods have spin only where it found one. Free molecules and solids were relaxed in rev-vdW-DF2 too, in cells and meshes of their own, and each method has one cutoff for them and the slab. Atoms count as bonded within 1.22 times the sum of their covalent radii plus 0.1 Å, and hollows of different stacking aren't told apart. Wavenumbers are with the slab held still, so by the reduced mass the stretch of a bond to one of its atoms is too low, by up to about half where that atom is much the lighter.", "search": "The learned potential PET-MAD relaxed 40 starts, which were made by docking it at random sites. It then tried 16 changes to the lowest. Another learned potential relaxed 96 more starts. DFT relaxed 3 of the proposed structures.", "known_errors": ["Against 9 binding energies of H, O and small molecules on Ru, Rh and Ir, derived from measurements, the mean absolute error was 0.33 eV (29% of the mean size) in rev-vdW-DF2, 0.49 (43%) in r²SCAN+rVV10, 0.33 (29%) in optB88-vdW and 0.29 (25%) in RPBE. In rev-vdW-DF2, all of them were too strong. RPBE's error is mostly that of NH₃ and two alkanes, which it binds too weakly or not at all. In rev-vdW-DF2, 7 differences between them of over 0.2 eV (0.61 on average) were 25% off, and 100% had the right sign. So rev-vdW-DF2 missed our pass mark (0.2 eV and 25%, with differences under 50% off and 85% right in sign). Trends between faces are barely tested. No measured case had a halogen, a precursor or a large ligand, or was on Mo or a compound.", "A random 75 early fragments were searched again, about three times as hard and from another seed. In rev-vdW-DF2 that found a state over 0.1 eV lower (3% of a mean formation energy) in 6 of them, by at most 0.8 eV. The larger ones among them had had about 50 to 65 starts on PET-MAD, where later ones have 112."], "first_starts_that_became_something_else_on_PET-MAD": {"N2* + 2 H*": 1}, "formation_energy_eV": {"reaction": "2 NH3(g) → NH2N* + 2 H2(g)", "rev-vdW-DF2": 1.05, "r²SCAN+rVV10": 1.16, "optB88-vdW": 1.06, "RPBE": 1.87, "range": "0.82 eV, 64% of their mean size (0.11 eV without RPBE)", "signs": "agree"}, "in_rev-vdW-DF2": {"bonded": "N to 3 Ir", "bonds_to_the_slab_Å": {"N1–Ir(s)": [2.02, 2.02, 2.06]}, "own_bonds_Å": {"N1–N2": 1.37, "N2–H3": 1.02, "N2–H4": 1.02}, "bader_charge_e": -0.37, "bader_charges_e": {"N1": -0.57, "N2": -0.59, "H3": 0.39, "H4": 0.39}, "work_function_eV": {"clean": 5.75, "with_it": 5.02}, "d_band_centre_of_the_bonded_atoms_when_clean_eV": -2.13, "largest_move_of_a_slab_atom_Å": 0.11, "wavenumbers_cm-1": "149 157 204 379 435 476 671 1152 1243 1569 3325 3437", "poses_and_their_eV_above_it_on_the_structures_mesh": [["N to 3 Ir", 0.0], ["N to 3 Ir", 0.02], ["N to 2 Ir; N to 1 Ir", 0.11]], "structure_Å": "N1 0.00 0.00 1.33; N2 0.00 0.04 2.70; H3 0.84 -0.40 3.09; H4 -0.86 -0.36 3.08; Ir(s) 0.01 -1.65 0.09; Ir(s) -1.40 0.76 0.10; Ir(s) 1.41 0.75 0.09"}, "run_times": ["a search for a fragment's poses with the learned potential PET-MAD (100 atoms): 220 s on 16 vCPUs (AMD EPYC).", "relaxations with a learned potential, and not DFT (100 atoms): 11 s on one shared H100.", "rev-vdW-DF2 relaxation of a slab, 4 runs (96 to 100 atoms): 58 to 177 s each on 16 vCPUs (AMD EPYC).", "rev-vdW-DF2 single point on a slab, with a search for lower electronic states, 3 runs (96 to 100 atoms): 30 to 672 s each on 16 vCPUs (AMD EPYC).", "r²SCAN+rVV10 single point on a slab, with a search for lower electronic states, 2 runs (96 to 100 atoms): 206 to 413 s each on 16 vCPUs (AMD EPYC).", "optB88-vdW single point on a slab, with a search for lower electronic states, 2 runs (96 to 100 atoms): 52 to 94 s each on 16 vCPUs (AMD EPYC).", "RPBE single point on a slab, with a search for lower electronic states, 2 runs (96 to 100 atoms): 39 to 78 s each on 16 vCPUs (AMD EPYC).", "rev-vdW-DF2 force constants of an adsorbate by finite differences in the DFT code (100 atoms): 857 s on 16 vCPUs (AMD EPYC)."]}